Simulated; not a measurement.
{"formula": "CuMnO2", "space_group": "C2/m", "property": "a magnetic insulator's quasiparticle gap, and each spin's band edges", "method": {"name": "spin-polarised G₀W₀, starting from the crystal as relaxed in r²SCAN+U (U = 1.7 eV on Mn)", "program": "VASP 6.6.1; our DFT code", "settings": {"start": "r²SCAN"}, "as_run": ["G₀W₀ from r²SCAN, by VASP, on its structure and magnetic order from r²SCAN+U, with the screening's full dependence on frequency and without spin–orbit coupling or phonons. The d orbitals of Mn are filled as in the ground state, but neither r²SCAN nor G₀W₀ has a U.", "The shifts are those of like states in PBEsol+U, at the edges' k-points and others near them in energy. They are found in a fixed potential, so any reordering of the d orbitals is left out."], "by_quantity": ["band gap, least direct gap: G₀W₀ from r²SCAN", "band gap: G₀W₀ from r²SCAN with spin–orbit coupling"], "spin_orbit_shift_from": {"band gap": "PBEsol+U"}, "in_general": "One step of many-body perturbation theory corrects each spin's band edges, in the ground state's magnetic order. Multiplets and phonons are left out, as is spin–orbit coupling unless named. Against 15 magnets' measured, mostly optical gaps, G₀W₀ from r²SCAN missed by 0.35 eV on average. From HSE06 it was near for Mn²⁺, and otherwise 0.8–1.8 eV too wide. In one more, nearly gapless in r²SCAN, both were far too narrow. VASP calculates every self-energy. Our own scripts extrapolate its results in mesh and basis, carry the basis's effect from state to state by a fit, interpolate between k-points, and add spin–orbit shifts from r²SCAN+U, or else PBEsol+U.", "caveats": ["In tests on several magnets, a second GW code with other pseudopotentials gave gaps up to 0.6 eV wider or narrower, which the stated numerical error doesn't cover."]}, "notes": ["G₀W₀ from r²SCAN, by VASP, on its structure and magnetic order from r²SCAN+U, with the screening's full dependence on frequency and without spin–orbit coupling or phonons. The d orbitals of Mn are filled as in the ground state, but neither r²SCAN nor G₀W₀ has a U."], "caution": "Some of these results are doubtful; see the notes after them.", "structure": {"cell": {"a": 5.617, "b": 2.895, "c": 5.87, "beta": 103.99}, "sites": [["Cu", "2a", 0, 0, 0], ["Mn", "2d", 0, 0.5, 0.5], ["O", "4i", 0.0937, 0, 0.3197]], "relaxed_in": "r²SCAN+U (U = 1.7 eV on Mn)", "starting_structure": "a calculated one from the Materials Project"}, "values": {"band_gap_by_G₀W₀_from_r²SCAN_in_eV": 1.53, "least_direct_gap_within_one_spin_by_G₀W₀_from_r²SCAN_in_eV": 1.81, "splitting_of_the_conduction_edge_between_the_spins_by_G₀W₀_from_r²SCAN_in_eV": 0, "splitting_of_the_valence_edge_between_the_spins_by_G₀W₀_from_r²SCAN_in_eV": 0, "edges_in_opposite_spins_by_G₀W₀_from_r²SCAN": false, "band_gap_of_the_r²SCAN_run_from_which_G₀W₀_starts_in_eV": 0.83, "margin_from_the_conduction_edge_up_to_the_lowest_empty_d_level_by_G₀W₀_from_r²SCAN_in_eV": 0, "band_gap_by_G₀W₀_from_r²SCAN_with_spin–orbit_coupling_in_eV": 1.52, "splitting_of_the_conduction_edge_between_the_spins_by_G₀W₀_from_r²SCAN_with_spin–orbit_coupling_in_eV": 0, "margin_from_the_conduction_edge_up_to_the_lowest_empty_d_level_by_G₀W₀_from_r²SCAN_with_spin–orbit_coupling_in_eV": 0}, "notes_on_the_results": {"notes": ["Band gap by G₀W₀: 1.53 eV, indirect. The least direct gap is 1.81 eV. That is in the zone of the magnetic cell, which is twice as large as the crystal's primitive cell and folds its bands.", "By their charge within the atoms' spheres, at the nearest k-points that were calculated, the states at the top are 77% Cu d, and those at the bottom 55% Mn d and 18% O p. In these runs r²SCAN's own gap is 0.83 eV, and these two states lie 0.92 eV apart in it. The electrons' permittivity ε∞, in the RPA on r²SCAN's orbitals, is 7.7 on the finest mesh, and 6.9 on the one before. The quasiparticles' weights Z are 0.65 at the top and 0.66 at the bottom.", "Convergence: meshes of 6 and 16 k-points, with the screening and the empty bands cut off at 100 eV, put the two edge states 1.82 eV apart. Extrapolating the mesh changes that by −0.01 eV, and extrapolating the basis by −0.27 eV. These steps are numerical, and only their sum is G₀W₀'s gap. The basis's effect was found on a coarse mesh, with cutoffs of up to 400 eV, and carried to these states by a fit on their orbitals. The gap's numerical error is about ±0.11 eV, mostly from the basis.", "With spin–orbit coupling and the spins along c, the gap is 1.52 eV. The shifts are those of like states in PBEsol+U, at the edges' k-points and others near them in energy. They are found in a fixed potential, so any reordering of the d orbitals is left out. Self-consistent r²SCAN+U was tried first, but didn't finish, or didn't reach this state or find its like levels."], "on_the_method": {"caveats": ["Its least direct gap is in the zone of its magnetic cell, which is larger than the crystal's primitive cell and folds its bands, so an indirect gap can appear direct.", "The gap's numerical error is about ±0.11 eV, mostly from the basis."], "uncertainty_of_the_calculation": {"band gap": "0.11 eV"}}}, "run_times": {"this_calculation": ["Our DFT code, r²SCAN+U single point with band energies (8 atoms, 420 k-points, bands at 6 k-points, spin-polarised): 9 s on 16 vCPUs (AMD EPYC)."]}}